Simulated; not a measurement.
{"title": "Sn dissolved in NiSi₂", "series": ["Guests in NiSi₂, between the sites", "Guests in NiSi₂, on the Ni site", "Guests in NiSi₂, on the Si site", "Sn in silicides, between the sites", "Sn in silicides, on a metal's site", "Sn in silicides, on a non-metal's site"], "method": "Plane-wave PAW DFT in our DFT code, in a neutral periodic cell of the ideal crystal, of fixed size, at 0 K, with no zero-point energy or spin–orbit coupling. The learned potential PET-MAD-S 1.6 proposed starting structures, and gives none of the values. r²SCAN relaxed them with quicker settings: a 2×2×2 k-mesh, a smearing of 0.2 eV, coarser grids, larger cores for a host's late metals, and plane waves that fade out around 390 eV. r²SCAN's energies are single points at those structures, on a 5×5×5 mesh (interpolated from a coarser one) with that cutoff at 510 eV and a search for lower electronic and magnetic states, and are extrapolated from a smearing of 0.1 eV to none. PBEsol, RPBE and optB86b-vdW gave single points on the coarse mesh, with spin only where r²SCAN has moments and with those structures stretched to each one's own lattice, and take r²SCAN's correction for the mesh.", "definitions": "A solution energy is that of putting one guest atom in the crystal, and is positive where that costs energy. The guest comes from white (β) Sn. A removed host atom goes to a reservoir at either of two limits. Each is where the host meets that pure element (face-centred cubic Ni; diamond-cubic Si) or, if that comes first, where the other element's vacancies cost nothing. Each method has its own limits, which are named as in r²SCAN. These are outer bounds, which ignore antisites, the host's other compounds and any that the guest would form. A relaxation volume is by how much the defect would swell a free crystal, from the cell's pressure. The strain energy is roughly what that swelling would take off the solution energy, and hasn't been taken off. A route's highest saddle includes the making of any vacancy, and so is its activation energy in equilibrium, along its easiest direction. Routes and sites that aren't listed aren't compared, and may be lower.", "known_errors": "These solution energies haven't been checked against measurements. Interstitials' barriers in compounds haven't been checked against measurements. In compounds, activation energies were on average 51% off the measured ones, and 9 of 10 were too high. That misses our mark for the values. In tests, a final mesh 1.6 times as dense moved 9 solution energies by 0.03 eV on average (0.9% of their size, and 0.06 eV at most). Cells of twice the size moved 15 solution energies by 0.05 eV on average (1.4% of their size, and 0.19 eV at most). VASP in our DFT code's place moved 9 solution energies by 0.01 eV on average (0.3% of their size, and 0.03 eV at most).", "doubts": ["Some of these results are doubtful; see the notes after them."], "host": {"name": "NiSi₂", "structure": "fluorite", "space_group": "Fm-3m (225)", "r²SCAN lattice constants, Å": [5.386, 5.386, 5.386], "r²SCAN bulk modulus, GPa": 161, "supercell": "192 sites, at least 15.23 Å from their images", "formation energy, eV per atom": {"r²SCAN": -0.35, "PBEsol": -0.45, "RPBE": -0.31, "optB86b-vdW": -0.33}, "r²SCAN mean Bader charges, e": {"Ni": -0.97, "Si": 0.49}, "r²SCAN chemical potentials, in eV from the pure elements'": {"Ni-rich (where Si vacancies cost nothing)": {"Ni": -0.71, "Si": -0.17}, "Si-rich": {"Ni": -1.05, "Si": 0.0}}}, "sites": {"on the Ni site": {"solution energy, eV": {"against pure Ni": {"r²SCAN": 5.75, "PBEsol": 5.32, "RPBE": 4.8, "optB86b-vdW": 4.97}, "Ni-rich (where Si vacancies cost nothing)": {"r²SCAN": 5.04, "PBEsol": 5.32, "RPBE": 4.8, "optB86b-vdW": 4.97}, "Si-rich": {"r²SCAN": 4.71, "PBEsol": 3.96, "RPBE": 3.86, "optB86b-vdW": 3.99}}, "agreement": "r²SCAN, PBEsol, RPBE and optB86b-vdW put its value against pure Ni from 4.80 to 5.75 eV, a spread of 17% of r²SCAN's value.", "in r²SCAN": {"guest's nearest atoms' distances, Å": {"Si": [2.61, 2.61, 2.61, 2.61, 2.62, 2.62, 2.62, 2.62]}, "guest's Bader charge, e": 0.28, "guest's Bader volume, Å³": 17.8, "guest's moment, μB": 0.0, "relaxation volume, Å³": 28.1, "those distances in the perfect crystal, Å": {"Si": [2.33, 2.33, 2.33, 2.33, 2.33, 2.33, 2.33, 2.33]}, "guest's distance from the site, Å": 0.0, "largest move of a host atom, Å": 0.28, "strain energy of the fixed cell, eV": 0.16, "atoms around the guest (x y z from it, Å)": "Si 1.51 -1.51 1.51; Si -1.51 -1.51 1.51; Si -1.51 -1.51 -1.51; Si 1.51 1.51 1.51; Si 1.51 -1.51 -1.51; Si -1.51 1.51 1.51; Si 1.51 1.51 -1.51; Si -1.51 1.51 -1.51"}}, "on the Si site": {"solution energy, eV": {"against pure Si": {"r²SCAN": 1.3, "PBEsol": 1.34, "RPBE": 1.18, "optB86b-vdW": 1.18}, "Ni-rich (where Si vacancies cost nothing)": {"r²SCAN": 1.14, "PBEsol": 0.67, "RPBE": 0.71, "optB86b-vdW": 0.69}, "Si-rich": {"r²SCAN": 1.3, "PBEsol": 1.34, "RPBE": 1.18, "optB86b-vdW": 1.18}}, "agreement": "r²SCAN, PBEsol, RPBE and optB86b-vdW put its value against pure Si from 1.18 to 1.34 eV, a spread of 12% of r²SCAN's value.", "in r²SCAN": {"guest's nearest atoms' distances, Å": {"Ni": [2.46, 2.46, 2.46, 2.46], "Si": [2.76, 2.76, 2.76, 2.77, 2.77, 2.77]}, "guest's Bader charge, e": 0.56, "guest's Bader volume, Å³": 16.7, "guest's moment, μB": 0.0, "relaxation volume, Å³": 11.3, "those distances in the perfect crystal, Å": {"Ni": [2.33, 2.33, 2.33, 2.33], "Si": [2.69, 2.69, 2.69, 2.69, 2.69, 2.69]}, "guest's distance from the site, Å": 0.0, "largest move of a host atom, Å": 0.13, "strain energy of the fixed cell, eV": 0.03, "atoms around the guest (x y z from it, Å)": "Ni -1.42 1.42 1.42; Ni 1.42 -1.42 1.42; Ni 1.42 1.43 -1.42; Ni -1.42 -1.42 -1.42; Si 0.00 0.00 -2.76; Si 2.76 0.00 0.00; Si 0.00 -2.76 0.00; Si 0.00 2.77 0.00; Si -2.77 0.00 0.00; Si 0.00 0.00 2.77"}}, "added, as an interstitial": {"solution energy, eV": {"r²SCAN": 5.79, "PBEsol": 5.06, "RPBE": 4.75, "optB86b-vdW": 4.93}, "agreement": "r²SCAN, PBEsol, RPBE and optB86b-vdW put it from 4.75 to 5.79 eV, a spread of 18% of r²SCAN's value.", "in r²SCAN": {"form": "The guest is on a site of Si, 0.17 Å from its centre. An atom of Si (3.7 Å from the guest) lies off the sites, 2.21 Å from an atom of Si.", "guest's nearest atoms' distances, Å": {"Ni": [2.49, 2.5, 2.51, 2.51], "Si": [2.76, 2.76, 2.81, 2.82, 2.82, 2.86]}, "guest's Bader charge, e": 0.56, "guest's Bader volume, Å³": 17.4, "guest's moment, μB": 0.0, "relaxation volume, Å³": 30.1, "atoms around the guest (x y z from it, Å)": "Ni 1.55 1.55 -1.18; Ni -1.56 -1.56 -1.16; Ni -1.43 1.37 1.54; Ni 1.37 -1.43 1.54; Si 2.76 -0.01 0.17; Si -0.01 2.76 0.17; Si -0.48 -0.48 -2.72; Si -0.05 -2.81 0.19; Si -2.81 -0.05 0.19; Si -0.03 -0.03 2.86", "strain energy of the fixed cell, eV": 0.18}}}, "compared": {"Ni-rich (where Si vacancies cost nothing)": {"lowest of these sites": {"r²SCAN": "Si site", "PBEsol": "Si site", "RPBE": "Si site", "optB86b-vdW": "Si site"}, "each route's highest saddle over the guest on its lowest site, or in a pair with a vacancy where that lies lower, eV": {"as an interstitial": {"r²SCAN": 7.17, "PBEsol": 6.75, "RPBE": 6.05, "optB86b-vdW": 6.33}, "by Si vacancies": {"r²SCAN": 1.48, "PBEsol": 1.35, "RPBE": 1.3, "optB86b-vdW": 1.28}}, "such a pair's depth under the lowest site, with its vacancy paid for and with no clusters, eV": {"on Si sites": {"r²SCAN": 0.49, "PBEsol": 0.44, "RPBE": 0.33, "optB86b-vdW": 0.38}}, "lowest of these routes": {"r²SCAN": "by Si vacancies", "PBEsol": "by Si vacancies", "RPBE": "by Si vacancies", "optB86b-vdW": "by Si vacancies"}}, "Si-rich": {"lowest of these sites": {"r²SCAN": "Si site", "PBEsol": "Si site", "RPBE": "Si site", "optB86b-vdW": "Si site"}, "each route's highest saddle over the guest on its lowest site, or in a pair with a vacancy where that lies lower, eV": {"as an interstitial": {"r²SCAN": 6.83, "PBEsol": 5.63, "RPBE": 5.26, "optB86b-vdW": 5.46}, "by Si vacancies": {"r²SCAN": 1.48, "PBEsol": 1.58, "RPBE": 1.44, "optB86b-vdW": 1.39}}, "such a pair's depth under the lowest site, with its vacancy paid for and with no clusters, eV": {"on Si sites": {"r²SCAN": 0.32, "PBEsol": -0.23, "RPBE": -0.14, "optB86b-vdW": -0.11}}, "lowest of these routes": {"r²SCAN": "by Si vacancies", "PBEsol": "by Si vacancies", "RPBE": "by Si vacancies", "optB86b-vdW": "by Si vacancies"}}}, "notes_on_the_results": {"doubts": ["The route by Si vacancies has doubts, which its own record lists."]}, "run_times": ["r²SCAN relaxation of the perfect supercell, in our DFT code (192 atoms): 103 s on 16 vCPUs (AMD EPYC).", "r²SCAN single points at the full cutoff, on the fine mesh with a search for lower electronic states, and on the coarse mesh, in our DFT code, 5 runs (192 to 193 atoms): 63 to 75 s each on one H100.", "single points in PBEsol, RPBE, optB86b-vdW, in our DFT code, 4 runs (192 to 193 atoms): 13 to 26 s each on one H100.", "relaxations of a reference crystal or molecule in each functional, in our DFT code, 8 runs (1 to 8 atoms): 6 to 29 s each on 8 vCPUs (AMD EPYC).", "a search for single sites' forms with the learned potential PET-MAD-S 1.6, which only proposes structures, 2 runs (192 atoms): 155 to 228 s each on 8 vCPUs (AMD EPYC).", "r²SCAN relaxations of one site, in our DFT code, 2 runs (192 atoms): 129 to 158 s each on 8 vCPUs (AMD EPYC).", "a search for forms and paths with the learned potential PET-MAD-S 1.6, which only proposes structures, 2 runs (193 atoms): 3,066 to 5,115 s each on 16 vCPUs (AMD EPYC, Intel Xeon).", "a stretch of the search for the lowest path, which is many r²SCAN relaxations and elastic bands, in our DFT code (193 atoms): 444 s on one H100."]}